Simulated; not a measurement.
{"formula": "Cr8Ir", "space_group": "I4/mmm", "property": "a calculation that gave no result", "of": {"calculation": "magnetocrystalline anisotropy", "settings": {"functional": "r2SCAN", "self-consistent": false}}, "method": {"name": "magnetocrystalline anisotropy, for the crystal as relaxed in r²SCAN", "program": "dft"}, "notes": ["The remaining notes are on the crystal's structure and ground state.", "r²SCAN puts the magnetic metals Cr, Fe and Co too low in energy beside many of their compounds, so one that has been made can seem unstable, most of all where that element is among its competing phases.", "r²SCAN can give a metal moments that are too large, or that the real one lacks, and can choose the wrong order.", "r²SCAN's large moments on Cr made several metals' volumes over 5% too large in our tests."], "structure": {"cell": {"a": 8.928, "c": 2.976}, "sites": [["Cr", "8h", 0.3298, 0.3298, 0], ["Cr", "8i", 0.332, 0, 0], ["Ir", "2a", 0, 0, 0]], "relaxed_in": "r²SCAN", "starting_structure": "a calculated one from the Alexandria database"}, "ground_state": {"method": "r²SCAN", "program": "dft", "energy_above_hull_meV_per_atom": 61, "magnetic_order": "antiferromagnetic"}, "notes_on_the_results": {"notes": ["The anisotropy is not settled, since the finest k-mesh gives K = −0.35 MJ/m³, but only to within about 2.56. Spin–orbit coupling is added to the collinear state by second variation. In r²SCAN the spin moments within atomic spheres are Cr1 ±2.48, Cr2 ±2.57, Ir ±0.19 μB. The finest k-mesh has 4,374 points, with 135 empty bands and a smearing of 0.1 eV."]}, "run_times": {"this_calculation": ["r²SCAN single point with force-theorem magnetic anisotropy, 3 runs (18 atoms, 162 k-points, spin-polarised): from 86 s to 12 min (4,374-point k-mesh for the non-self-consistent bands) on 16 vCPUs (Intel Xeon), summing to 17 min.", "pymatgen, Ewald sums of magnetic dipoles: 1 s on 4 vCPUs (AMD EPYC).", "Together these used 4.7 vCPU-hours."]}}